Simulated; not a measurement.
{"formula": "ScMg2Ag3", "space_group": "P4/mmm", "property": "electric field gradients and quadrupole couplings", "method": {"name": "r²SCAN", "program": "dft", "known_error": "In our tests on 74 crystals, 83 quadrupole couplings of various elements lay typically 10% from the measured ones, and within 25% four times in five, though small ones can be far off."}, "notes": ["The gradients are for atoms at rest. Vzz is the tensor's principal value of largest size. A coupling is the size of eQVzz/h, for the isotope's tabulated quadrupole moment Q (Stone, IAEA, INDC(NDS)-0833, 2021). A site's number counts its element's sites in the structure's order."], "caution": "Some of these results are doubtful; see the notes after them.", "values": {"sites": {"Sc": {"Vzz_1e21_V_per_m2": -0.36, "asymmetry": 0.0, "Vzz_axis": "along c", "isotope": "45Sc", "quadrupole_coupling_size_MHz": 1.92, "highest_NQR_line_MHz": 0.412}, "Mg": {"Vzz_1e21_V_per_m2": -0.06, "asymmetry": 0.0, "isotope": "25Mg", "quadrupole_coupling_size_MHz": 0.313, "highest_NQR_line_MHz": 0.094}, "Ag1": {"Vzz_1e21_V_per_m2": null}, "Ag2": {"Vzz_1e21_V_per_m2": -0.65, "asymmetry": 0.0}}}, "structure": {"cell": {"a": 3.323, "c": 10.162}, "sites": [["Sc", "1a", 0, 0, 0], ["Mg", "2g", 0, 0, 0.3362], ["Ag", "1d", 0.5, 0.5, 0.5], ["Ag", "2h", 0.5, 0.5, 0.1745]], "relaxed_in": "r²SCAN", "starting_structure": "a calculated one from the Alexandria database"}, "ground_state": {"method": "r²SCAN", "program": "dft", "energy_above_hull_meV_per_atom": 19, "magnetic_order": "none"}, "notes_on_the_results": {"notes": ["In 10²¹ V/m², Vzz comes out as −0.08 (asymmetry 0.00) at Ag1. That isn't given as a value, since it changes much with the k-points.", "At Sc, a coarser mesh of k-points changes the gradient by 6%.", "At Mg and Ag2, a coarser mesh of k-points may change the gradient by up to a quarter, or by 0.04 × 10²¹ V/m² where it is small."]}, "run_times": {"this_property": ["r²SCAN single point with electric field gradients (6 atoms, 3,528 k-points): 11 s on 16 vCPUs (AMD EPYC).", "r²SCAN single point with electric field gradients (6 atoms, 1,600 k-points): 26 s on 4 vCPUs (AMD EPYC).", "Together these used 4.7 vCPU-minutes."]}}